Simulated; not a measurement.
{"formula": "FeSbS", "space_group": "P2_1/c", "property": "surface energy and band edges", "of": {"face": "(1 0 0)", "termination": "Sb, with Fe at 0.86 Å beneath it as cut"}, "method": {"name": "r²SCAN on a slab, with HSE06 for the band edges that are marked so", "program": "dft", "known_error": "In our tests on ten faces, ionisation energies were on average 0.4 eV off in HSE06 and 0.8 in r²SCAN, and up to 1.1 and 1.7 too low (MgO), and seven faces' affinities 0.3 and 0.4 eV off on average, and up to 0.9 and 1.2; the surface energy is untested."}, "notes": ["The slab has no spin, so any moment that Fe would take up at the face is left out.", "The band edges given are the crystal's own.", "The surface stress is rough: in our test on one face of a metal, it went from 0.8 to 1.9 N/m with the mesh and the thickness.", "The slab is bare and stoichiometric. A learned potential (PET-OMat) chose its cut and starting positions, from which r²SCAN relaxed it, with its middle held. A reconstruction may have been missed.", "The values leave out spin–orbit coupling."], "caution": "Some of these results are doubtful; see the notes after them.", "values": {"surface_energy_J_per_m2": 1.08, "ionisation_energy_eV": 4.88, "electron_affinity_eV": 4.04, "ionisation_energy_hse06_eV": 5.21, "electron_affinity_hse06_eV": 3.9, "work_function_eV": 4.84, "gap_at_face_eV": 0.0, "tensile_surface_stress_averaged_over_directions_N_per_m": 1.5, "outer_atoms_move_out_from_slab_middle_A": {"Sb": 0.03}}, "structure": {"cell": {"a": 6.018, "b": 5.908, "c": 5.996, "beta": 112.19}, "sites": [["Fe", "4e", 0.1986, 0.0169, 0.1972], ["Sb", "4e", 0.3527, 0.6319, 0.1305], ["S", "4e", 0.1415, 0.137, 0.8288]], "relaxed_in": "r²SCAN", "starting_structure": "a measured one from the Crystallography Open Database", "slab": {"atoms": 36, "thickness_A": 16.7, "surface_cell": {"a": 5.91, "b": 6.0, "gamma": 90.0}}}, "ground_state": {"method": "r²SCAN", "program": "dft", "energy_above_hull_meV_per_atom": 114, "magnetic_order": "none"}, "notes_on_the_results": {"notes": ["The face has states of its own at the Fermi level. Moments or a larger reconstruction could open a gap and lower the energy.", "The band edges in HSE06 rest on its gap for the crystal, of 1.31 eV. If this gap lies between the filled and the empty d levels of Fe, HSE06 may overstate it, since in pyrite it sets such levels over 1 eV farther apart than GW does (Zhang and Jiang, 2021, Front. Chem. 9, 747972).", "HSE06 was run on a mesh that is coarse for a slab with no gap, so its band edges are less sure.", "The cut breaks 11.3 Fe–Sb (2.59 Å) and 5.6 Sb–Sb (3.18 Å) bonds per nm², besides 11.3 Sb–S (3.26 Å) contacts, for the two new faces together.", "The remaining notes are on the crystal's structure and ground state.", "Without spin–orbit coupling, a narrow gap in r²SCAN of a compound of Sb, Te, Hg or Tl can be too wide as well as too narrow."]}, "run_times": {"this_property": ["The learned potential PET-OMat, first guess at the structure, which DFT may not use (12 atoms): 14 s on 4 vCPUs (AMD EPYC).", "The learned potential PET-OMat, screening and relaxations of candidate slabs, 3 runs (at most 128 atoms): from 42 s (1 face) to 3.4 min (15 faces) on 16 vCPUs (Intel Xeon), summing to 4.8 min.", "r²SCAN relaxation in a fixed cell, 2 runs (24 atoms, 16 k-points, cell with vacuum, 6 steps): 49 to 61 s each on 4 vCPUs.", "r²SCAN relaxation in a fixed cell, 4 runs (cell with vacuum): from 11 s (24 atoms, 49 k-points, 3 steps) to 62 s (36 atoms, 42 k-points, 5 steps) on 16 vCPUs (AMD EPYC), summing to 2.5 min.", "r²SCAN relaxation in a fixed cell, 2 runs (24 atoms, cell with vacuum): 4 s (42 k-points, 5 steps) and 4 s (16 k-points, 6 steps) on one H100 GPU.", "r²SCAN single point, 8 runs: from 19 s (12 atoms, 150 k-points) to 2.6 min (24 atoms, 25 k-points, cell with vacuum) on 4 vCPUs, summing to 9.3 min.", "r²SCAN single point, 4 runs (cell with vacuum): from 13 s (24 atoms, 16 k-points) to 1.9 min (36 atoms, 100 k-points) on 16 vCPUs, summing to 3.9 min.", "r²SCAN single point with band energies, 2 runs (36 atoms, cell with vacuum): 64 s (25 k-points, bands at 29 k-points) and 87 s (100 k-points, bands at 28 k-points) on 16 vCPUs (AMD EPYC).", "r²SCAN single point with band energies, 2 runs (12 atoms, bands at 1 k-point): 16 s (80 k-points) and 17 s (96 k-points) on 4 vCPUs (AMD EPYC).", "HSE06 single point with band energies (12 atoms, 80 k-points, bands at 4 k-points): 42 s on 16 vCPUs (AMD EPYC).", "HSE06 single point, 4 runs: from 57 s (12 atoms, 80 k-points) to 31 min (24 atoms, 16 k-points, cell with vacuum) on 16 vCPUs (AMD EPYC), summing to 65 min.", "Together these used 22 vCPU-hours and 7 s of an H100.", "These runs were for 3 cuts of its faces together."]}}